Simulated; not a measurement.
{"formula": "Ca3Mg2Fe(CO3)6", "space_group": "P-1", "property": "refractive index and optical absorption", "method": {"name": "r²SCAN+U by independent particles, moved to HSE06's gap, without excitons, local fields, phonons or spin–orbit coupling", "program": "dft", "known_error": "We have no test on magnets, and in our tests on 54 other crystals with direct gaps over 1.2 eV, it missed the refractive index measured below the gap by 3% on average."}, "notes": ["In a magnet one shift for all transitions is crude, and those within an ion's own shell, which colour many such crystals, are missing.", "But for a few atoms, the crystal's cell is nearly 3 copies of a smaller one. The smaller cell's bands and phonon branches are folded into this one's zone, so a gap may be direct, or a state or mode lie at Γ, only by that folding.", "The onsets share the error of HSE06's gap. In our tests on 44 magnetic insulators of 3d metals, HSE06 missed the measured gap, mostly an edge of absorption, by 0.7 eV on average, and was usually too wide.", "The remaining notes are on the crystal's structure and ground state.", "In our tests on oxides, the gap in r²SCAN with a U missed measured ones by 0.5 eV on average, and was about as often too wide as too narrow.", "r²SCAN+U can choose the wrong magnetic order, or give one to a crystal that really has none."], "structure": {"cell": {"a": 4.819, "b": 6.019, "c": 12.374, "alpha": 100.4, "beta": 89.61, "gamma": 113.69}, "sites": [["Ca", "1a", 0, 0, 0], ["Ca", "2i", 0.345, 0.6661, 0.6697], ["Mg", "2i", 0.3316, 0.6682, 0.166], ["Fe", "1b", 0, 0, 0.5], ["C", "2i", 0.0127, 0.0151, 0.7496], ["C", "2i", 0.3234, 0.6466, 0.9192], ["C", "2i", 0.3368, 0.6867, 0.4134], ["O", "2i", 0.0678, 0.9089, 0.6574], ["O", "2i", 0.0721, 0.691, 0.4225], ["O", "2i", 0.1254, 0.5664, 0.8367], ["O", "2i", 0.2113, 0.0989, 0.8322], ["O", "2i", 0.2457, 0.9711, 0.2393], ["O", "2i", 0.2648, 0.7439, 0.0129], ["O", "2i", 0.4063, 0.5995, 0.3198], ["O", "2i", 0.4155, 0.3617, 0.0932], ["O", "2i", 0.4756, 0.2383, 0.5014]], "relaxed_in": "r²SCAN+U (U = 2.5 eV on Fe)", "starting_structure": "a calculated one from the Materials Project"}, "values": {"refractive_index_at_long_wavelengths": 1.68, "electronic_permittivity": 2.81, "refractive_index_at_589_nm": 1.69, "refractive_index_at_589_nm_by_polarisation": {"at 28° from b": 1.56, "at 13° from a": 1.75, "at 30° from c": 1.76}, "birefringence_at_long_wavelengths": 0.193, "birefringence_at_589_nm": 0.204, "abbe_number": 56, "onset_of_direct_absorption_at_1_per_μm_eV": 5.38, "onset_above_band_gap_eV": 1.26, "onset_of_direct_absorption_at_10_per_μm_eV": 6.86, "direct_absorption_at_589_nm_per_μm": 0, "efficiency_of_an_ideal_solar_cell_0.5_μm_thick_by_direct_absorption_percent": 0.0}, "ground_state": {"method": "r²SCAN+U", "program": "dft", "energy_above_hull_meV_per_atom": 0, "magnetic_order": "antiferromagnetic"}, "notes_on_the_results": {"notes": ["Every transition is moved up by 0.68 eV, which makes the least direct gap 4.13 eV, as in HSE06. That is also its band gap, to within 0.02 eV.", "The transition across r²SCAN+U's least direct gap is forbidden or nearly so: its Kane energy 2|p|²/m is under 0.01 eV. No transition at that point up to 3.0 eV higher has a mean Kane energy of 1 eV.", "Direct absorption that is under 1 per μm, but can still matter in a thick piece, begins at the least direct gap of 4.13 eV.", "Some polarisation reaches 1 per μm at 5.11 eV, and at 6.31 eV all of them do, a spread of 1.20 eV. The first polarisation lies nearly perpendicular to the ab plane and the last at 41° from c, 52° apart. In between, the strongest absorption falls back to 0.69 per μm, at 5.76 eV.", "Up to 11 eV, the mean ε₂, smoothed, has a peak of 3.8 at 8.4 eV."]}, "run_times": {"this_property": ["HSE06 single point with band energies (60 atoms, 12 k-points, bands at 6 k-points, spin-polarised): 1.9 min on 32 vCPUs (AMD EPYC).", "r²SCAN+U single point with independent-particle optics, 2 runs (60 atoms, 72 k-points, spin-polarised): 6.8 min (1 k-point for the optics, 126 empty bands) and 66 min (192 empty bands) on 16 vCPUs (AMD EPYC).", "Together these used 20 vCPU-hours."]}}